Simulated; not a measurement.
{"formula": "TaCl2F2", "space_group": "Immm", "property": "band gap", "method": {"name": "HSE06, without phonons or spin–orbit coupling, but for the values that name the coupling", "program": "dft", "known_error": "We have no test on such crystals, and in our tests on other compounds of early transition metals HSE06 was usually wider than the measured gap, mostly an edge of absorption, by 0.4 to 1.0 eV."}, "notes": ["HSE06's band edges were sought on its k-mesh, at points where the ground state's bands lie at or near their edges, and where its own levels pointed to a narrower gap. So a place that symmetry doesn't fix is usually taken from those bands, and is only rough.", "The change that spin–orbit coupling makes to the gap is from HSE06 made self-consistent with it.", "Coordinates of k are in the reciprocal axes of the conventional cell."], "structure": {"cell": {"a": 6.625, "b": 7.637, "c": 7.446}, "sites": [["Ta", "4e", 0.2182, 0, 0], ["Cl", "4i", 0, 0, 0.2597], ["Cl", "4j", 0.5, 0, 0.2233], ["F", "8n", 0.2314, 0.2453, 0]], "relaxed_in": "r²SCAN+rVV10", "starting_structure": "a calculated one from the Open Quantum Materials Database"}, "values": {"band_gap_eV": 3.09, "gap_type": "indirect", "valence_top_at": "near k = (0.17, 0, 0.5)", "conduction_bottom_at": "Γ", "least_direct_gap_eV": 3.26, "least_direct_gap_at": "Γ", "band_gap_with_spin_orbit_eV": 3.05, "least_direct_gap_with_spin_orbit_eV": 3.22}, "ground_state": {"method": "r²SCAN+rVV10", "program": "dft", "energy_above_hull_meV_per_atom": 15, "band_gap_eV": 2.25, "band_gap_with_spin_orbit_eV": 2.21, "magnetic_order": "none"}, "run_times": {"this_property": ["HSE06 single point with band energies, 2 runs (10 atoms): 11 s (3×3×3 k-mesh, bands at 1 k-point) and 14 s (45 k-points, bands at 9 k-points) on 16 vCPUs (Intel Xeon).", "HSE06+SOC single point with band energies (10 atoms, 3×3×3 k-mesh, bands at 1 k-point): 44 s on 16 vCPUs (Intel Xeon).", "Together these used 18 vCPU-minutes."]}}